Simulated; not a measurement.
{"formula": "BaSb2Se4", "space_group": "P2_1/c", "property": "point defect", "of": {"defect": "La on Ba's site", "site": ["Ba", "4e", 0.3378, 0.7039, 0.8951]}, "method": {"name": "r²SCAN+rVV10 supercell at one k-point, searched from several starting structures in PBEsol, corrected for its size, and set against HSE06's band edges", "program": "VASP 6.6.1, with our DFT code for the band edges and the permittivity, and pydefect 0.10.1 for the correction"}, "notes": ["Charges from +1 to −1 were calculated, in a supercell of 112 atoms whose images lie 12.5 Å apart. There, at one mean-value k-point, away from Γ, VASP relaxed twelve defect structures with PBEsol, and then, with r²SCAN+rVV10, the best at each charge that the defect held. A relaxation stops, often at its first step in the second functional, once it is predicted to gain under 4 meV more in the first or 8 meV in the second, and that gain is counted. One that runs out of steps may have up to 50 meV left. The size correction (after Kumagai and Oba) uses a static permittivity of 17 to 50 by axis. Of two sites it is on the one that is lowest at a charge of +1, by 0.33 eV in PBEsol. Its other charges were started only there, and on another site its levels may differ.", "Only the nearest neighbours are listed, so longer bonds may be left out.", "The remaining notes are on the crystal's structure and ground state.", "The gap in r²SCAN+rVV10 is typically 20 to 30% too narrow, by our tests."], "caution": "Some of these results are doubtful; see the notes after them.", "structure": {"cell": {"a": 8.572, "b": 20.863, "c": 12.495, "beta": 132.21}, "sites": [["Ba", "4e", 0.1572, 0.1913, 0.1053], ["Ba", "4e", 0.3378, 0.7039, 0.8951], ["Sb", "4e", 0.0106, 0.5058, 0.3551], ["Sb", "4e", 0.1611, 0.6224, 0.1422], ["Sb", "4e", 0.3773, 0.1108, 0.882], ["Sb", "4e", 0.3956, 0.0347, 0.5936], ["Se", "4e", 0.0168, 0.0362, 0.6654], ["Se", "4e", 0.1906, 0.6454, 0.3595], ["Se", "4e", 0.2017, 0.2172, 0.8564], ["Se", "4e", 0.2321, 0.1553, 0.5717], ["Se", "4e", 0.2343, 0.5879, 0.6787], ["Se", "4e", 0.3174, 0.7301, 0.1461], ["Se", "4e", 0.3643, 0.0584, 0.0695], ["Se", "4e", 0.3978, 0.0758, 0.3967]], "relaxed_in": "r²SCAN+rVV10", "starting_structure": "a measured one from the Crystallography Open Database"}, "values": {"host_band_gap_eV": 1.64, "stable_charges": [1, 0], "further_charges_may_be_stable": true, "transition_levels": [{"charges": "+1/0", "above_valence_band_eV": null, "below_conduction_band_eV": null}], "formation_energy_with_fermi_level_at_valence_band_top_eV": {"+1": -0.76, "0": null}, "formation_energy_with_fermi_level_in_mid_gap_eV": 0.06, "growth_for_these_energies": {"favours_the_defect": "most", "chemical_potentials_from_elements_at_0_K_eV": {"La": -5.24, "Ba": -4.68}, "in_equilibrium_with": ["elemental Sb", "solid Sb₂Se₃ from the Materials Project", "solid BaLaSb₂Se₆ from the Materials Project"]}, "unpaired_electrons": {"+1": 0, "0": 1}}, "ground_state": {"method": "r²SCAN+rVV10", "program": "our DFT code", "energy_above_hull_meV_per_atom": 0, "magnetic_order": "none"}, "notes_on_the_results": {"notes": ["Aligned by the mean electrostatic potential, HSE06's valence-band top lies 0.21 eV below r²SCAN+rVV10's, and its conduction-band bottom 0.16 eV above r²SCAN+rVV10's, whose gap is 1.27 eV with the supercell's settings. These values leave out spin–orbit coupling, which narrows the ground state's gap by 0.07 eV. Unless it is said below, a deep level stays put while those edges move, so its depth changes by that edge's shift.", "It isn't known whether the defect can turn negative.", "At a charge of +1, it has 8 Se at 3.09 to 3.38 Å, where Ba had 8 Se at 3.28 to 3.57 Å. At a charge of 0 the defect has the localised electron. 18% of its orbital is on one Sb, with 16% on another Sb and 14% in all on two Se nearby. The first Sb's 5 bonds to Se, of 2.62 to 3.11 Å, change by between −0.20 and +0.18 Å. The Sb moves 0.23 Å relative to those neighbours. Another bond of 2.85 Å, between one Sb and one Se, shortens by 0.17 Å.", "Where La has a partly filled d or f shell, its levels are less sure, since r²SCAN misplaces such a shell. At a charge of −1 the extra electrons spread widely from each of the search's usual starting structures that settled in PBEsol, whose conduction band lies too low. A DX centre isn't ruled out.", "These further numbers aren't settled. A state at a charge of −1 isn't counted, since this method can't put a further, loosely held electron on the same footing as the trapped first one. If it is counted, then by r²SCAN+rVV10's own states, at +1, 0 and −1, without the trapped one, (+1/−1) lies 0.06 eV below the conduction-band bottom. A carrier in a wide orbital is counted from its band edge there, and moves with it from r²SCAN to HSE06. The energy of so spread an electron depends on the cell. At its one k-point, the perfect crystal's lowest empty level lies 0.19 eV above the conduction-band bottom. The distortion that traps the electron costs 0.37 eV, so that its light would peak at 1.13 eV.", "At a charge of 0 the electron is loosely trapped. In our tests such ones came out up to 1.1 eV deeper than in HSE06, so that charge's energy and levels aren't settled.", "These numbers aren't settled, and are only for information. With the Fermi level at the valence-band top, the formation energy came out at 0.74 eV at a charge of 0. A localised carrier's energy is from an orbital of the distorted cell without it, and moves with its band edge from r²SCAN to HSE06. Counted from the valence-band top, the runs put the level (+1/0) at 1.50 eV.", "With the Fermi level less than 0.76 eV above the valence-band top its energy is below zero, so it would form until it had pushed the Fermi level back."], "on_the_method": {"known_error": "Twenty donors' levels were 0.15 eV from measured ones on average, but the seven deeper than 0.1 eV were 0.4 off and the worst 1.4; formation energies were 0.5 eV off for Schottky and Frenkel pairs, nearly all in halides, and a like calculation of neutral oxygen vacancies was 0.8 eV off."}}, "run_times": {"this_property": ["Our DFT code, r²SCAN single point, 2 runs (56 atoms): 21 s (8 k-points) and 43 s (24 k-points) on 16 vCPUs (AMD EPYC).", "Our DFT code, r²SCAN single point with band energies, 6 runs (56 atoms, 8 k-points): from 32 s (bands at 11 k-points) to 1.9 min (bands at 53 k-points) on 16 vCPUs (AMD EPYC), summing to 7.0 min.", "Our DFT code, r²SCAN single point with band energies (56 atoms, 16 k-points, bands at 4 k-points): 3.2 min on 4 vCPUs (Intel Xeon).", "Our DFT code, HSE06 single point with band energies (56 atoms, 4 k-points, bands at 3 k-points): 95 min on 32 vCPUs (Intel Xeon).", "Our DFT code, r²SCAN DFPT Γ-point phonons, permittivity and Born charges with their ground state (56 atoms, 12 k-points, further k-points of its own for the field's response): 17 min on 16 vCPUs (AMD EPYC).", "Our DFT code, r²SCAN DFPT Γ-point phonons with their ground state (56 atoms, 36 k-points): 32 s on one H100 GPU.", "pydefect, finite-size charge corrections, 20 runs: 2 to 6 s each on 4 vCPUs (AMD EPYC), summing to 69 s.", "Its runs, timed or not, include those on the perfect crystal, and any on an element, but not those behind its hull of competing phases."]}}